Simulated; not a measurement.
{"formula": "V6Cr5Ir", "space_group": "Immm", "property": "magnetic ground state among collinear orders", "method": {"name": "r²SCAN", "program": "dft", "known_error": "On metals of V to Ni other than oxides and halides in our tests, it told rightly whether a magnet has a net moment or is an antiferromagnet in 82 of 96, made strong magnets' net moments 14% too large on average, and gave moments to 13 of 22 that have no magnetic order. Its competing phases and elements may have used any of our builds. Put on one zero, their energies agreed within 0.13 meV per atom in nine of ten, but about one magnetic run in fifty ended in another state."}, "notes": ["The moments are spins alone, and a site's is that within a sphere whose radius is about 0.4 of its atom's shortest bond.", "A label such as V1 counts that element's sites, in the structure's order.", "The values with spin–orbit coupling rest on a further run, with no atom moved and the spins started along c. All the others leave it out.", "Moments that are too large can reverse the polarisation's sign, as they do in iron.", "r²SCAN puts the magnetic metals Cr, Fe and Co too low in energy beside many of their compounds, so one that has been made can seem unstable, most of all where that element is among its competing phases.", "In our tests r²SCAN made most magnetic metals' net moments too large, a few by over half. A weak moment can be several times too large, and even a large one may not be real."], "caution": "Some of these results are doubtful; see the notes after them.", "structure": {"cell": {"a": 4.184, "b": 5.913, "c": 12.477}, "sites": [["V", "4g", 0, 0.2429, 0], ["V", "8l", 0, 0.2532, 0.3309], ["Cr", "2b", 0, 0.5, 0.5], ["Cr", "4i", 0, 0, 0.1667], ["Cr", "4j", 0.5, 0, 0.3339], ["Ir", "2c", 0.5, 0.5, 0]], "relaxed_in": "r²SCAN", "starting_structure": "a calculated one from the Alexandria database"}, "values": {"magnetic_order": "ferrimagnetic", "kind_of_order_is_decided_in_this_method": true, "net_moment_μB_per_formula_unit": 1.95, "magnetisation_T": 0.15, "site_moments_μB": {"V1": -0.99, "V2": -1.03, "Cr1": 1.62, "Cr2": 1.58, "Cr3": 1.68, "Ir": 0.24}, "spin_polarisation_at_fermi_level_percent": -62, "with_spin_orbit": {"sizes_of_spin_moments_μB": {"V": 1.01, "Cr": {"from": 1.58, "to": 1.68}, "Ir": 0.24}, "net_spin_moment_μB_per_formula_unit": 1.99}, "without_it_on_the_same_k_points": {"sizes_of_spin_moments_μB": {"V": 1.01, "Cr": {"from": 1.58, "to": 1.69}, "Ir": 0.24}, "net_spin_moment_μB_per_formula_unit": 2.01}, "list_of_orders": [{"order": "the ground state's order (spins opposed in all of the Cr3–V2 pairs at 2.52 Å and all of the Cr2–V1 pairs at 2.53 Å)", "energy_meV_per_magnetic_atom": 0}, {"order": "spins opposed in none of the Cr3–V2 pairs at 2.52 Å and all of the Cr2–V1 pairs at 2.53 Å (0.4 to 0.7 μB on V and 0.8 to 1.2 μB on Cr)", "energy_meV_per_magnetic_atom": 35}, {"order": "no moments", "energy_meV_per_magnetic_atom": 41}]}, "ground_state": {"method": "r²SCAN", "program": "dft", "energy_above_hull_meV_per_atom": 34}, "notes_on_the_results": {"notes": ["By their coarse meshes of k-points, the list's energies can be several meV off.", "The polarisation is averaged over about 0.1 eV, and is negative since it favours the minority spin.", "Spins are opposed in all of the Cr3–V2 pairs at 2.52 Å and in all of the Cr2–V1 pairs at 2.53 Å.", "This is the lowest state found from 90 collinear starts. The list's distances and energies, per V or Cr atom, are from rougher runs with fewer k-points, on the structure relaxed from parallel spins. Some spins of a parallel start turned over by themselves, so there is no relaxed parallel state to compare with."]}}